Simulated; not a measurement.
{"series": "Quadrupole couplings: added H atoms in amorphous In–Ga oxides", "what_changes": "Ga's share of the cations, and the rate of cooling where the members' names differ in it", "about": "These values are gathered from the members' own records, and the series may have further members that aren't given here. A pair of members is compared in the methods that have both. The methods disagree on it if two put it in opposite orders, each by more than any stated margin, and it's otherwise too close to tell if one is within that margin. Signs are counted likewise. A percentage is null where the mean size is within the margin. Agreement between methods doesn't show that they're right.", "quantities": [{"quantity": "the mean over a film of the size of ²H's C_Q at a hydroxyl's H at charge +1, in MHz", "methods_and_checks": ["Plane-wave PAW DFT in VASP 6.6.1, with the potentials In_d, Ga_d_GW, Zn, O and H, at 450 eV, in a periodic amorphous cell of about 72 metal atoms, made self-consistent at the one k-point (¼, ¼, ¼). Each run begins with a rough one in PBEsol, which in a charged cell gives a BRMIX warning, as it starts from neutral atoms. Every run is a single point at a structure that r²SCAN relaxed in our DFT code, in a cell that a learned potential had quenched. A defect's structure is a minimum from a search about one site. It needn't be the lowest there, nor its charge the stable one. The cell has one defect for about 100 O, and a uniform background cancels any charge. Its O are matched to the perfect film's by the least movement, which also names any vacant site, and a distance from the defect is from the nearest of that site and its H. r²SCAN and LAK are meta-GGAs, and HSE06 is a screened hybrid. A quadrupole coupling, as NMR sees it, is C_Q = eQV_zz/h, where V_zz is the largest principal value in size of the electric field gradient at the nucleus, with the atoms at rest and no spin. η is that tensor's asymmetry, from 0 to 1, and near 1 the sign of C_Q means little. Q is 2.85783 for ²H, −25.58 for ¹⁷O, 772 for ¹¹⁵In, 107 for ⁷¹Ga and 122 for ⁶⁷Zn, in mb (Pyykkö, Mol. Phys. 116, 1328, 2018), the last good to 8%. The cores are frozen, so their polarisation is left out. The atoms described are any H, any hydroxyl's O, the nearest metal to any H on metal and, where electrons are trapped, the nearby metal or pair of metals whose spheres gain most s electrons in r²SCAN. Beside an H, those must also match the metals that hold the electrons in our DFT code. If that leaves no O or no metal, the most changed one is added, which is that within 4 Å whose 1s level the defect moves most, up or down. In, Ga and Zn count as bonded to O within 2.65, 2.35 and 2.5 Å, and to H within 2.45, 2.2 and 2.25, and H to O within 1.3. Against PySCF's r²SCAN with all electrons in 11 small molecules, the gradients at In, Ga and Zn were on average 10 to 12% too small with the usual potentials, and 2 to 4% with semicore ones, which free the next s and p shells. With either they were about 4% too small at O, and 3% too large at H. In four cells of amorphous InGaZnO₄, semicore potentials raised In's by 10%, Ga's by 9% and Zn's by 4%. No value here is corrected for that. In five defects' cells with the usual potentials, a cutoff of 600 eV or four k-points moved an element's in r²SCAN by under 1% on average. No larger cell was tried, and no second code has repeated a film. Against seven measured couplings of Zn, Ga and O in crystalline oxides and hydroxides, r²SCAN's median miss was 20%, which misses our bar of 15%, LAK's 20% and HSE06's 18%. r²SCAN's were 20 to 26% too small at three Ga, 43% at the one Zn, and up to 17% too large at three O. With semicore potentials, which we tried afterwards, its median miss was 18%. We found none at In or H, or in a film. Sites with no such form, which can be most of them, give no value. Two sites that lead to one form count once, and a quantity is over those that have it in all its methods. The methods share their atoms, so they can agree on a difference that is only the sample's scatter."], "members": [{"member": "In:Ga:Zn = 1:0:0, cooled at 30 K/ps", "note": "Over 29 values, with a standard error of about 0.009. In 3, the form relaxes to another structure in HSE06. In 4, the form lies over another that a wider search found at its site. In 3, the form leaves a lasting rearrangement of the film.", "r²SCAN": 0.237, "LAK": 0.236, "HSE06": 0.239}, {"member": "In:Ga:Zn = 3:1:0, cooled at 10 K/ps", "note": "Over 33 values, with a standard error of about 0.007. In 11, the form leaves a lasting rearrangement of the film. In 3, the form lies over another that a wider search found at its site. In 1, the form relaxes to another structure in HSE06.", "r²SCAN": 0.238, "LAK": 0.237, "HSE06": 0.239}, {"member": "In:Ga:Zn = 2:1:0, cooled at 10 K/ps", "note": "Over 33 values, with a standard error of about 0.008. In 4, the form leaves a lasting rearrangement of the film. In 2, the form lies over another that a wider search found at its site.", "r²SCAN": 0.225, "LAK": 0.223, "HSE06": 0.226}, {"member": "In:Ga:Zn = 1:1:0, cooled at 10 K/ps", "note": "Over 32 values, with a standard error of about 0.010. In 3, the form lies over another that a wider search found at its site. In 9, the form leaves a lasting rearrangement of the film.", "r²SCAN": 0.222, "LAK": 0.22, "HSE06": 0.223}, {"member": "In:Ga:Zn = 1:2:0, cooled at 10 K/ps", "note": "Over 32 values, with a standard error of about 0.007. In 10, the form leaves a lasting rearrangement of the film. In 4, the form lies over another that a wider search found at its site. In 1, the form relaxes to another structure in HSE06.", "r²SCAN": 0.225, "LAK": 0.224, "HSE06": 0.226}, {"member": "In:Ga:Zn = 1:5:0, cooled at 10 K/ps", "note": "Over 32 values, with a standard error of about 0.009. In 8, the form leaves a lasting rearrangement of the film. In 2, the form lies over another that a wider search found at its site.", "r²SCAN": 0.225, "LAK": 0.223, "HSE06": 0.226}, {"member": "In:Ga:Zn = 0:1:0, cooled at 10 K/ps", "note": "Over 31 values, with a standard error of about 0.008. In 8, the form leaves a lasting rearrangement of the film. In 2, the form lies over another that a wider search found at its site.", "r²SCAN": 0.24, "LAK": 0.239, "HSE06": 0.241}], "agreement": {"margin": 0.014, "all methods": {"on_each_member's_sign": {"agree": 7, "disagree": 0}, "on_each_pair's_order": {"agree": 6, "disagree": 0, "too_close_to_tell": 15}}, "LAK against r²SCAN": {"on_each_member's_sign": {"agree": 7, "disagree": 0}, "on_each_pair's_order": {"agree": 6, "disagree": 0, "too_close_to_tell": 15}, "mean_difference": -0.00143, "mean_absolute_difference_as_percent_of_the_mean_size": 0.6, "mean_absolute_difference_in_changes_between_members_as_percent_of_their_mean_size": null}, "HSE06 against r²SCAN": {"on_each_member's_sign": {"agree": 7, "disagree": 0}, "on_each_pair's_order": {"agree": 6, "disagree": 0, "too_close_to_tell": 15}, "mean_difference": 0.00114, "mean_absolute_difference_as_percent_of_the_mean_size": 0.5, "mean_absolute_difference_in_changes_between_members_as_percent_of_their_mean_size": null}}}, {"quantity": "the mean over a film of the size of ²H's C_Q at a hydroxyl's H at charge −1 (with two electrons trapped on metals), in MHz", "methods_and_checks": ["Plane-wave PAW DFT in VASP 6.6.1, with the potentials In_d, Ga_d_GW, Zn, O and H, at 450 eV, in a periodic amorphous cell of about 72 metal atoms, made self-consistent at the one k-point (¼, ¼, ¼). Each run begins with a rough one in PBEsol, which in a charged cell gives a BRMIX warning, as it starts from neutral atoms. Every run is a single point at a structure that r²SCAN relaxed in our DFT code, in a cell that a learned potential had quenched. A defect's structure is a minimum from a search about one site. It needn't be the lowest there, nor its charge the stable one. The cell has one defect for about 100 O, and a uniform background cancels any charge. Its O are matched to the perfect film's by the least movement, which also names any vacant site, and a distance from the defect is from the nearest of that site and its H. r²SCAN and LAK are meta-GGAs, and HSE06 is a screened hybrid. A quadrupole coupling, as NMR sees it, is C_Q = eQV_zz/h, where V_zz is the largest principal value in size of the electric field gradient at the nucleus, with the atoms at rest and no spin. η is that tensor's asymmetry, from 0 to 1, and near 1 the sign of C_Q means little. Q is 2.85783 for ²H, −25.58 for ¹⁷O, 772 for ¹¹⁵In, 107 for ⁷¹Ga and 122 for ⁶⁷Zn, in mb (Pyykkö, Mol. Phys. 116, 1328, 2018), the last good to 8%. The cores are frozen, so their polarisation is left out. The atoms described are any H, any hydroxyl's O, the nearest metal to any H on metal and, where electrons are trapped, the nearby metal or pair of metals whose spheres gain most s electrons in r²SCAN. Beside an H, those must also match the metals that hold the electrons in our DFT code. If that leaves no O or no metal, the most changed one is added, which is that within 4 Å whose 1s level the defect moves most, up or down. In, Ga and Zn count as bonded to O within 2.65, 2.35 and 2.5 Å, and to H within 2.45, 2.2 and 2.25, and H to O within 1.3. Against PySCF's r²SCAN with all electrons in 11 small molecules, the gradients at In, Ga and Zn were on average 10 to 12% too small with the usual potentials, and 2 to 4% with semicore ones, which free the next s and p shells. With either they were about 4% too small at O, and 3% too large at H. In four cells of amorphous InGaZnO₄, semicore potentials raised In's by 10%, Ga's by 9% and Zn's by 4%. No value here is corrected for that. In five defects' cells with the usual potentials, a cutoff of 600 eV or four k-points moved an element's in r²SCAN by under 1% on average. No larger cell was tried, and no second code has repeated a film. Against seven measured couplings of Zn, Ga and O in crystalline oxides and hydroxides, r²SCAN's median miss was 20%, which misses our bar of 15%, LAK's 20% and HSE06's 18%. r²SCAN's were 20 to 26% too small at three Ga, 43% at the one Zn, and up to 17% too large at three O. With semicore potentials, which we tried afterwards, its median miss was 18%. We found none at In or H, or in a film. Sites with no such form, which can be most of them, give no value. Two sites that lead to one form count once, and a quantity is over those that have it in all its methods. The methods share their atoms, so they can agree on a difference that is only the sample's scatter."], "members": [{"member": "In:Ga:Zn = 1:0:0, cooled at 30 K/ps", "note": "Over 35 values, with a standard error of about 0.008. In 28, the form is shallow in r²SCAN, and may ionise in a larger cell. In 26, the form leaves a lasting rearrangement of the film. In 35, the form is of a sort that in HSE06 is almost never as stable as charge +1, except in Ga-rich films with no In. In 4, the form relaxes to another structure in HSE06. In 11, the form lies over another that a wider search found at its site.", "r²SCAN": 0.235, "LAK": 0.234, "HSE06": 0.237}, {"member": "In:Ga:Zn = 3:1:0, cooled at 10 K/ps", "note": "Over 32 values, with a standard error of about 0.010. In 20, the form is shallow in r²SCAN, and may ionise in a larger cell. In 32, the form is of a sort that in HSE06 is almost never as stable as charge +1, except in Ga-rich films with no In. In 16, the form leaves a lasting rearrangement of the film. In 2, the form relaxes to another structure in HSE06. In 4, the form lies over another that a wider search found at its site.", "r²SCAN": 0.23, "LAK": 0.229, "HSE06": 0.232}, {"member": "In:Ga:Zn = 2:1:0, cooled at 10 K/ps", "note": "Over 33 values, with a standard error of about 0.007. In 17, the form is shallow in r²SCAN, and may ionise in a larger cell. In 15, the form leaves a lasting rearrangement of the film. In 33, the form is of a sort that in HSE06 is almost never as stable as charge +1, except in Ga-rich films with no In. In 4, the form relaxes to another structure in HSE06. In 6, the form lies over another that a wider search found at its site.", "r²SCAN": 0.241, "LAK": 0.24, "HSE06": 0.243}, {"member": "In:Ga:Zn = 1:1:0, cooled at 10 K/ps", "note": "Over 32 values, with a standard error of about 0.008. In 23, the form leaves a lasting rearrangement of the film. In 32, the form is of a sort that in HSE06 is almost never as stable as charge +1, except in Ga-rich films with no In. In 10, the form is shallow in r²SCAN, and may ionise in a larger cell. In 2, the form relaxes to another structure in HSE06. In 4, the form lies over another that a wider search found at its site.", "r²SCAN": 0.228, "LAK": 0.226, "HSE06": 0.229}, {"member": "In:Ga:Zn = 1:2:0, cooled at 10 K/ps", "note": "Over 33 values, with a standard error of about 0.008. In 21, the form leaves a lasting rearrangement of the film. In 33, the form is of a sort that in HSE06 is almost never as stable as charge +1, except in Ga-rich films with no In. In 6, the form lies over another that a wider search found at its site. In 4, the form is shallow in r²SCAN, and may ionise in a larger cell. In 1, the form relaxes to another structure in HSE06.", "r²SCAN": 0.234, "LAK": 0.232, "HSE06": 0.235}, {"member": "In:Ga:Zn = 1:5:0, cooled at 10 K/ps", "note": "Over 33 values, with a standard error of about 0.007. In 33, the form is of a sort that in HSE06 is almost never as stable as charge +1, except in Ga-rich films with no In. In 17, the form leaves a lasting rearrangement of the film. In 5, the form lies over another that a wider search found at its site. In 3, the form relaxes to another structure in HSE06. In 2, the form is shallow in r²SCAN, and may ionise in a larger cell.", "r²SCAN": 0.248, "LAK": 0.247, "HSE06": 0.249}, {"member": "In:Ga:Zn = 0:1:0, cooled at 10 K/ps", "note": "Over 34 values, with a standard error of about 0.008. In 34, the form is of a sort that in HSE06 is almost never as stable as charge +1, except in Ga-rich films with no In. In 21, the form leaves a lasting rearrangement of the film. In 8, the form lies over another that a wider search found at its site. In 1, the form is shallow in r²SCAN, and may ionise in a larger cell.", "r²SCAN": 0.235, "LAK": 0.234, "HSE06": 0.236}], "agreement": {"margin": 0.013, "all methods": {"on_each_member's_sign": {"agree": 7, "disagree": 0}, "on_each_pair's_order": {"agree": 3, "disagree": 0, "too_close_to_tell": 18}}, "LAK against r²SCAN": {"on_each_member's_sign": {"agree": 7, "disagree": 0}, "on_each_pair's_order": {"agree": 3, "disagree": 0, "too_close_to_tell": 18}, "mean_difference": -0.00129, "mean_absolute_difference_as_percent_of_the_mean_size": 0.5, "mean_absolute_difference_in_changes_between_members_as_percent_of_their_mean_size": null}, "HSE06 against r²SCAN": {"on_each_member's_sign": {"agree": 7, "disagree": 0}, "on_each_pair's_order": {"agree": 3, "disagree": 0, "too_close_to_tell": 18}, "mean_difference": 0.00143, "mean_absolute_difference_as_percent_of_the_mean_size": 0.6, "mean_absolute_difference_in_changes_between_members_as_percent_of_their_mean_size": null}}}, {"quantity": "the mean over a film of the size of ²H's C_Q at an H on metal at charge −1, in MHz", "methods_and_checks": ["Plane-wave PAW DFT in VASP 6.6.1, with the potentials In_d, Ga_d_GW, Zn, O and H, at 450 eV, in a periodic amorphous cell of about 72 metal atoms, made self-consistent at the one k-point (¼, ¼, ¼). Each run begins with a rough one in PBEsol, which in a charged cell gives a BRMIX warning, as it starts from neutral atoms. Every run is a single point at a structure that r²SCAN relaxed in our DFT code, in a cell that a learned potential had quenched. A defect's structure is a minimum from a search about one site. It needn't be the lowest there, nor its charge the stable one. The cell has one defect for about 100 O, and a uniform background cancels any charge. Its O are matched to the perfect film's by the least movement, which also names any vacant site, and a distance from the defect is from the nearest of that site and its H. r²SCAN and LAK are meta-GGAs, and HSE06 is a screened hybrid. A quadrupole coupling, as NMR sees it, is C_Q = eQV_zz/h, where V_zz is the largest principal value in size of the electric field gradient at the nucleus, with the atoms at rest and no spin. η is that tensor's asymmetry, from 0 to 1, and near 1 the sign of C_Q means little. Q is 2.85783 for ²H, −25.58 for ¹⁷O, 772 for ¹¹⁵In, 107 for ⁷¹Ga and 122 for ⁶⁷Zn, in mb (Pyykkö, Mol. Phys. 116, 1328, 2018), the last good to 8%. The cores are frozen, so their polarisation is left out. The atoms described are any H, any hydroxyl's O, the nearest metal to any H on metal and, where electrons are trapped, the nearby metal or pair of metals whose spheres gain most s electrons in r²SCAN. Beside an H, those must also match the metals that hold the electrons in our DFT code. If that leaves no O or no metal, the most changed one is added, which is that within 4 Å whose 1s level the defect moves most, up or down. In, Ga and Zn count as bonded to O within 2.65, 2.35 and 2.5 Å, and to H within 2.45, 2.2 and 2.25, and H to O within 1.3. Against PySCF's r²SCAN with all electrons in 11 small molecules, the gradients at In, Ga and Zn were on average 10 to 12% too small with the usual potentials, and 2 to 4% with semicore ones, which free the next s and p shells. With either they were about 4% too small at O, and 3% too large at H. In four cells of amorphous InGaZnO₄, semicore potentials raised In's by 10%, Ga's by 9% and Zn's by 4%. No value here is corrected for that. In five defects' cells with the usual potentials, a cutoff of 600 eV or four k-points moved an element's in r²SCAN by under 1% on average. No larger cell was tried, and no second code has repeated a film. Against seven measured couplings of Zn, Ga and O in crystalline oxides and hydroxides, r²SCAN's median miss was 20%, which misses our bar of 15%, LAK's 20% and HSE06's 18%. r²SCAN's were 20 to 26% too small at three Ga, 43% at the one Zn, and up to 17% too large at three O. With semicore potentials, which we tried afterwards, its median miss was 18%. We found none at In or H, or in a film. Sites with no such form, which can be most of them, give no value. Two sites that lead to one form count once, and a quantity is over those that have it in all its methods. The methods share their atoms, so they can agree on a difference that is only the sample's scatter."], "members": [{"member": "In:Ga:Zn = 1:0:0, cooled at 30 K/ps", "note": "Over 28 values, with a standard error of about 0.003. In 9, the form leaves a lasting rearrangement of the film. In 28, the form is of a sort that usually isn't the lowest at this charge. In 1, the form lies over another that a wider search found at its site. In 1, the form relaxes to another structure in HSE06.", "HSE06": 0.05}, {"member": "In:Ga:Zn = 3:1:0, cooled at 10 K/ps", "note": "Over 34 values, with a standard error of about 0.003. In 11, the form leaves a lasting rearrangement of the film. In 34, the form is of a sort that usually isn't the lowest at this charge. In 1, the form relaxes to another structure in HSE06. In 3, the form lies over another that a wider search found at its site. In 1, the form is shallow in r²SCAN, and may ionise in a larger cell.", "r²SCAN": 0.06}, {"member": "In:Ga:Zn = 2:1:0, cooled at 10 K/ps", "note": "Over 32 values, with a standard error of about 0.003. In 32, the form is of a sort that usually isn't the lowest at this charge. In 13, the form leaves a lasting rearrangement of the film. In 2, the form relaxes to another structure in HSE06.", "r²SCAN": 0.059, "LAK": 0.061, "HSE06": 0.06}, {"member": "In:Ga:Zn = 1:1:0, cooled at 10 K/ps", "note": "Over 32 values, with a standard error of about 0.004. In 32, the form is of a sort that usually isn't the lowest at this charge. In 10, the form leaves a lasting rearrangement of the film.", "r²SCAN": 0.069, "LAK": 0.072, "HSE06": 0.071}, {"member": "In:Ga:Zn = 1:2:0, cooled at 10 K/ps", "note": "Over 32 values, with a standard error of about 0.003. In 32, the form is of a sort that usually isn't the lowest at this charge. In 9, the form leaves a lasting rearrangement of the film. In 1, the form lies over another that a wider search found at its site.", "r²SCAN": 0.066, "LAK": 0.069, "HSE06": 0.068}, {"member": "In:Ga:Zn = 1:5:0, cooled at 10 K/ps", "note": "Over 32 values, with a standard error of about 0.003. In 32, the form is of a sort that usually isn't the lowest at this charge. In 7, the form leaves a lasting rearrangement of the film. In 1, the form lies over another that a wider search found at its site.", "r²SCAN": 0.07, "LAK": 0.073, "HSE06": 0.071}, {"member": "In:Ga:Zn = 0:1:0, cooled at 10 K/ps", "note": "Over 33 values, with a standard error of about 0.003. In 33, the form is of a sort that usually isn't the lowest at this charge. In 1, the form relaxes to another structure in HSE06. In 9, the form leaves a lasting rearrangement of the film. In 1, the form lies over another that a wider search found at its site.", "r²SCAN": 0.076, "LAK": 0.08, "HSE06": 0.077}]}, {"quantity": "the mean over a film of the size of ¹¹⁵In's C_Q at a metal with a share of the trapped electrons at charge −1 (with two electrons trapped on metals), in MHz", "methods_and_checks": ["Plane-wave PAW DFT in VASP 6.6.1, with the potentials In_d, Ga_d_GW, Zn, O and H, at 450 eV, in a periodic amorphous cell of about 72 metal atoms, made self-consistent at the one k-point (¼, ¼, ¼). Each run begins with a rough one in PBEsol, which in a charged cell gives a BRMIX warning, as it starts from neutral atoms. Every run is a single point at a structure that r²SCAN relaxed in our DFT code, in a cell that a learned potential had quenched. A defect's structure is a minimum from a search about one site. It needn't be the lowest there, nor its charge the stable one. The cell has one defect for about 100 O, and a uniform background cancels any charge. Its O are matched to the perfect film's by the least movement, which also names any vacant site, and a distance from the defect is from the nearest of that site and its H. r²SCAN and LAK are meta-GGAs, and HSE06 is a screened hybrid. A quadrupole coupling, as NMR sees it, is C_Q = eQV_zz/h, where V_zz is the largest principal value in size of the electric field gradient at the nucleus, with the atoms at rest and no spin. η is that tensor's asymmetry, from 0 to 1, and near 1 the sign of C_Q means little. Q is 2.85783 for ²H, −25.58 for ¹⁷O, 772 for ¹¹⁵In, 107 for ⁷¹Ga and 122 for ⁶⁷Zn, in mb (Pyykkö, Mol. Phys. 116, 1328, 2018), the last good to 8%. The cores are frozen, so their polarisation is left out. The atoms described are any H, any hydroxyl's O, the nearest metal to any H on metal and, where electrons are trapped, the nearby metal or pair of metals whose spheres gain most s electrons in r²SCAN. Beside an H, those must also match the metals that hold the electrons in our DFT code. If that leaves no O or no metal, the most changed one is added, which is that within 4 Å whose 1s level the defect moves most, up or down. In, Ga and Zn count as bonded to O within 2.65, 2.35 and 2.5 Å, and to H within 2.45, 2.2 and 2.25, and H to O within 1.3. Against PySCF's r²SCAN with all electrons in 11 small molecules, the gradients at In, Ga and Zn were on average 10 to 12% too small with the usual potentials, and 2 to 4% with semicore ones, which free the next s and p shells. With either they were about 4% too small at O, and 3% too large at H. In four cells of amorphous InGaZnO₄, semicore potentials raised In's by 10%, Ga's by 9% and Zn's by 4%. No value here is corrected for that. In five defects' cells with the usual potentials, a cutoff of 600 eV or four k-points moved an element's in r²SCAN by under 1% on average. No larger cell was tried, and no second code has repeated a film. Against seven measured couplings of Zn, Ga and O in crystalline oxides and hydroxides, r²SCAN's median miss was 20%, which misses our bar of 15%, LAK's 20% and HSE06's 18%. r²SCAN's were 20 to 26% too small at three Ga, 43% at the one Zn, and up to 17% too large at three O. With semicore potentials, which we tried afterwards, its median miss was 18%. We found none at In or H, or in a film. Sites with no such form, which can be most of them, give no value. Two sites that lead to one form count once, and a quantity is over those that have it in all its methods. The methods share their atoms, so they can agree on a difference that is only the sample's scatter."], "members": [{"member": "In:Ga:Zn = 1:0:0, cooled at 30 K/ps", "note": "Over 63 values, with a standard error of about 10. In 49, the form is shallow in r²SCAN, and may ionise in a larger cell. In 46, the form leaves a lasting rearrangement of the film. In 63, the form is of a sort that in HSE06 is almost never as stable as charge +1, except in Ga-rich films with no In. In 8, the form relaxes to another structure in HSE06. In 19, the form lies over another that a wider search found at its site.", "r²SCAN": 227.0, "LAK": 234.0, "HSE06": 242.0}, {"member": "In:Ga:Zn = 3:1:0, cooled at 10 K/ps", "note": "Over 48 values, with a standard error of about 15. In 32, the form is shallow in r²SCAN, and may ionise in a larger cell. In 48, the form is of a sort that in HSE06 is almost never as stable as charge +1, except in Ga-rich films with no In. In 25, the form leaves a lasting rearrangement of the film. In 2, the form relaxes to another structure in HSE06. In 4, the form lies over another that a wider search found at its site.", "r²SCAN": 263.0, "LAK": 271.0, "HSE06": 280.0}, {"member": "In:Ga:Zn = 2:1:0, cooled at 10 K/ps", "note": "Over 48 values, with a standard error of about 14. In 48, the form is of a sort that in HSE06 is almost never as stable as charge +1, except in Ga-rich films with no In. In 5, the form relaxes to another structure in HSE06. In 22, the form is shallow in r²SCAN, and may ionise in a larger cell. In 7, the form lies over another that a wider search found at its site. In 21, the form leaves a lasting rearrangement of the film.", "r²SCAN": 271.0, "LAK": 280.0, "HSE06": 288.0}, {"member": "In:Ga:Zn = 1:1:0, cooled at 10 K/ps", "note": "Over 47 values, with a standard error of about 12. In 33, the form leaves a lasting rearrangement of the film. In 47, the form is of a sort that in HSE06 is almost never as stable as charge +1, except in Ga-rich films with no In. In 13, the form is shallow in r²SCAN, and may ionise in a larger cell. In 3, the form relaxes to another structure in HSE06. In 5, the form lies over another that a wider search found at its site.", "r²SCAN": 293.0, "LAK": 302.0, "HSE06": 311.0}, {"member": "In:Ga:Zn = 1:2:0, cooled at 10 K/ps", "note": "Over 40 values, with a standard error of about 14. In 25, the form leaves a lasting rearrangement of the film. In 40, the form is of a sort that in HSE06 is almost never as stable as charge +1, except in Ga-rich films with no In. In 7, the form lies over another that a wider search found at its site. In 6, the form is shallow in r²SCAN, and may ionise in a larger cell. In 1, the form relaxes to another structure in HSE06.", "r²SCAN": 297.0, "LAK": 307.0, "HSE06": 316.0}, {"member": "In:Ga:Zn = 1:5:0, cooled at 10 K/ps", "note": "Over 23 values, with a standard error of about 15. In 23, the form is of a sort that in HSE06 is almost never as stable as charge +1, except in Ga-rich films with no In. In 12, the form leaves a lasting rearrangement of the film. In 4, the form lies over another that a wider search found at its site. In 1, the form is shallow in r²SCAN, and may ionise in a larger cell.", "r²SCAN": 329.0, "LAK": 337.0, "HSE06": 348.0}], "agreement": {"margin": 21.0, "all methods": {"on_each_member's_sign": {"agree": 6, "disagree": 0}, "on_each_pair's_order": {"agree": 13, "disagree": 0, "too_close_to_tell": 2}}, "LAK against r²SCAN": {"on_each_member's_sign": {"agree": 6, "disagree": 0}, "on_each_pair's_order": {"agree": 13, "disagree": 0, "too_close_to_tell": 2}, "mean_difference": 8.5, "mean_absolute_difference_as_percent_of_the_mean_size": 3.0, "mean_absolute_difference_in_changes_between_members_as_percent_of_their_mean_size": 3.0}, "HSE06 against r²SCAN": {"on_each_member's_sign": {"agree": 6, "disagree": 0}, "on_each_pair's_order": {"agree": 13, "disagree": 0, "too_close_to_tell": 2}, "mean_absolute_difference_as_percent_of_the_mean_size": 6.2, "mean_absolute_difference_in_changes_between_members_as_percent_of_their_mean_size": 4.3}}}, {"quantity": "the mean over a film of the size of ¹¹⁵In's C_Q at the most changed metal within 4 Å at charge +1, in MHz", "methods_and_checks": ["Plane-wave PAW DFT in VASP 6.6.1, with the potentials In_d, Ga_d_GW, Zn, O and H, at 450 eV, in a periodic amorphous cell of about 72 metal atoms, made self-consistent at the one k-point (¼, ¼, ¼). Each run begins with a rough one in PBEsol, which in a charged cell gives a BRMIX warning, as it starts from neutral atoms. Every run is a single point at a structure that r²SCAN relaxed in our DFT code, in a cell that a learned potential had quenched. A defect's structure is a minimum from a search about one site. It needn't be the lowest there, nor its charge the stable one. The cell has one defect for about 100 O, and a uniform background cancels any charge. Its O are matched to the perfect film's by the least movement, which also names any vacant site, and a distance from the defect is from the nearest of that site and its H. r²SCAN and LAK are meta-GGAs, and HSE06 is a screened hybrid. A quadrupole coupling, as NMR sees it, is C_Q = eQV_zz/h, where V_zz is the largest principal value in size of the electric field gradient at the nucleus, with the atoms at rest and no spin. η is that tensor's asymmetry, from 0 to 1, and near 1 the sign of C_Q means little. Q is 2.85783 for ²H, −25.58 for ¹⁷O, 772 for ¹¹⁵In, 107 for ⁷¹Ga and 122 for ⁶⁷Zn, in mb (Pyykkö, Mol. Phys. 116, 1328, 2018), the last good to 8%. The cores are frozen, so their polarisation is left out. The atoms described are any H, any hydroxyl's O, the nearest metal to any H on metal and, where electrons are trapped, the nearby metal or pair of metals whose spheres gain most s electrons in r²SCAN. Beside an H, those must also match the metals that hold the electrons in our DFT code. If that leaves no O or no metal, the most changed one is added, which is that within 4 Å whose 1s level the defect moves most, up or down. In, Ga and Zn count as bonded to O within 2.65, 2.35 and 2.5 Å, and to H within 2.45, 2.2 and 2.25, and H to O within 1.3. Against PySCF's r²SCAN with all electrons in 11 small molecules, the gradients at In, Ga and Zn were on average 10 to 12% too small with the usual potentials, and 2 to 4% with semicore ones, which free the next s and p shells. With either they were about 4% too small at O, and 3% too large at H. In four cells of amorphous InGaZnO₄, semicore potentials raised In's by 10%, Ga's by 9% and Zn's by 4%. No value here is corrected for that. In five defects' cells with the usual potentials, a cutoff of 600 eV or four k-points moved an element's in r²SCAN by under 1% on average. No larger cell was tried, and no second code has repeated a film. Against seven measured couplings of Zn, Ga and O in crystalline oxides and hydroxides, r²SCAN's median miss was 20%, which misses our bar of 15%, LAK's 20% and HSE06's 18%. r²SCAN's were 20 to 26% too small at three Ga, 43% at the one Zn, and up to 17% too large at three O. With semicore potentials, which we tried afterwards, its median miss was 18%. We found none at In or H, or in a film. Sites with no such form, which can be most of them, give no value. Two sites that lead to one form count once, and a quantity is over those that have it in all its methods. The methods share their atoms, so they can agree on a difference that is only the sample's scatter."], "members": [{"member": "In:Ga:Zn = 1:0:0, cooled at 30 K/ps", "note": "Over 29 values, with a standard error of about 10. In 3, the form relaxes to another structure in HSE06. In 4, the form lies over another that a wider search found at its site. In 3, the form leaves a lasting rearrangement of the film.", "r²SCAN": 209.0, "LAK": 208.0, "HSE06": 221.0}, {"member": "In:Ga:Zn = 3:1:0, cooled at 10 K/ps", "note": "Over 25 values, with a standard error of about 13. In 9, the form leaves a lasting rearrangement of the film. In 3, the form lies over another that a wider search found at its site.", "r²SCAN": 181.0, "LAK": 179.0, "HSE06": 190.0}, {"member": "In:Ga:Zn = 2:1:0, cooled at 10 K/ps", "note": "Over 19 values, with a standard error of about 20. In 3, the form leaves a lasting rearrangement of the film. In 1, the form lies over another that a wider search found at its site.", "r²SCAN": 215.0, "LAK": 213.0, "HSE06": 227.0}, {"member": "In:Ga:Zn = 1:1:0, cooled at 10 K/ps", "note": "Over 19 values, with a standard error of about 18. In 2, the form lies over another that a wider search found at its site. In 7, the form leaves a lasting rearrangement of the film.", "r²SCAN": 217.0, "LAK": 215.0, "HSE06": 229.0}, {"member": "In:Ga:Zn = 1:2:0, cooled at 10 K/ps", "note": "Over 11 values, with a standard error of about 26. In 2, the form lies over another that a wider search found at its site. In 5, the form leaves a lasting rearrangement of the film. In 1, the form relaxes to another structure in HSE06.", "LAK": 239.0}, {"member": "In:Ga:Zn = 1:5:0, cooled at 10 K/ps", "note": "Over 8 values, with a standard error of about 20. In 3, the form leaves a lasting rearrangement of the film.", "r²SCAN": 247.0, "LAK": 245.0, "HSE06": 259.0}]}, {"quantity": "the mean over a film of the size of ¹¹⁵In's C_Q at the nearest metal to an H on metal at charge −1, in MHz", "methods_and_checks": ["Plane-wave PAW DFT in VASP 6.6.1, with the potentials In_d, Ga_d_GW, Zn, O and H, at 450 eV, in a periodic amorphous cell of about 72 metal atoms, made self-consistent at the one k-point (¼, ¼, ¼). Each run begins with a rough one in PBEsol, which in a charged cell gives a BRMIX warning, as it starts from neutral atoms. Every run is a single point at a structure that r²SCAN relaxed in our DFT code, in a cell that a learned potential had quenched. A defect's structure is a minimum from a search about one site. It needn't be the lowest there, nor its charge the stable one. The cell has one defect for about 100 O, and a uniform background cancels any charge. Its O are matched to the perfect film's by the least movement, which also names any vacant site, and a distance from the defect is from the nearest of that site and its H. r²SCAN and LAK are meta-GGAs, and HSE06 is a screened hybrid. A quadrupole coupling, as NMR sees it, is C_Q = eQV_zz/h, where V_zz is the largest principal value in size of the electric field gradient at the nucleus, with the atoms at rest and no spin. η is that tensor's asymmetry, from 0 to 1, and near 1 the sign of C_Q means little. Q is 2.85783 for ²H, −25.58 for ¹⁷O, 772 for ¹¹⁵In, 107 for ⁷¹Ga and 122 for ⁶⁷Zn, in mb (Pyykkö, Mol. Phys. 116, 1328, 2018), the last good to 8%. The cores are frozen, so their polarisation is left out. The atoms described are any H, any hydroxyl's O, the nearest metal to any H on metal and, where electrons are trapped, the nearby metal or pair of metals whose spheres gain most s electrons in r²SCAN. Beside an H, those must also match the metals that hold the electrons in our DFT code. If that leaves no O or no metal, the most changed one is added, which is that within 4 Å whose 1s level the defect moves most, up or down. In, Ga and Zn count as bonded to O within 2.65, 2.35 and 2.5 Å, and to H within 2.45, 2.2 and 2.25, and H to O within 1.3. Against PySCF's r²SCAN with all electrons in 11 small molecules, the gradients at In, Ga and Zn were on average 10 to 12% too small with the usual potentials, and 2 to 4% with semicore ones, which free the next s and p shells. With either they were about 4% too small at O, and 3% too large at H. In four cells of amorphous InGaZnO₄, semicore potentials raised In's by 10%, Ga's by 9% and Zn's by 4%. No value here is corrected for that. In five defects' cells with the usual potentials, a cutoff of 600 eV or four k-points moved an element's in r²SCAN by under 1% on average. No larger cell was tried, and no second code has repeated a film. Against seven measured couplings of Zn, Ga and O in crystalline oxides and hydroxides, r²SCAN's median miss was 20%, which misses our bar of 15%, LAK's 20% and HSE06's 18%. r²SCAN's were 20 to 26% too small at three Ga, 43% at the one Zn, and up to 17% too large at three O. With semicore potentials, which we tried afterwards, its median miss was 18%. We found none at In or H, or in a film. Sites with no such form, which can be most of them, give no value. Two sites that lead to one form count once, and a quantity is over those that have it in all its methods. The methods share their atoms, so they can agree on a difference that is only the sample's scatter."], "members": [{"member": "In:Ga:Zn = 1:0:0, cooled at 30 K/ps", "note": "Over 28 values, with a standard error of about 16. In 9, the form leaves a lasting rearrangement of the film. In 28, the form is of a sort that usually isn't the lowest at this charge. In 1, the form lies over another that a wider search found at its site. In 1, the form relaxes to another structure in HSE06."}, {"member": "In:Ga:Zn = 3:1:0, cooled at 10 K/ps", "note": "Over 26 values, with a standard error of about 19. In 7, the form leaves a lasting rearrangement of the film. In 26, the form is of a sort that usually isn't the lowest at this charge. In 1, the form relaxes to another structure in HSE06. In 1, the form lies over another that a wider search found at its site. In 1, the form is shallow in r²SCAN, and may ionise in a larger cell."}, {"member": "In:Ga:Zn = 2:1:0, cooled at 10 K/ps", "note": "Over 21 values, with a standard error of about 20. In 10, the form leaves a lasting rearrangement of the film. In 21, the form is of a sort that usually isn't the lowest at this charge.", "r²SCAN": 245.0, "LAK": 244.0, "HSE06": 256.0}, {"member": "In:Ga:Zn = 1:1:0, cooled at 10 K/ps", "note": "Over 12 values, with a standard error of about 26. In 12, the form is of a sort that usually isn't the lowest at this charge. In 4, the form leaves a lasting rearrangement of the film.", "r²SCAN": 277.0, "LAK": 274.0}, {"member": "In:Ga:Zn = 1:2:0, cooled at 10 K/ps", "note": "Over 10 values, with a standard error of about 20. In 10, the form is of a sort that usually isn't the lowest at this charge. In 3, the form leaves a lasting rearrangement of the film."}]}, {"quantity": "the mean over a film of the size of ¹⁷O's C_Q at a hydroxyl's O at charge +1, in MHz", "methods_and_checks": ["Plane-wave PAW DFT in VASP 6.6.1, with the potentials In_d, Ga_d_GW, Zn, O and H, at 450 eV, in a periodic amorphous cell of about 72 metal atoms, made self-consistent at the one k-point (¼, ¼, ¼). Each run begins with a rough one in PBEsol, which in a charged cell gives a BRMIX warning, as it starts from neutral atoms. Every run is a single point at a structure that r²SCAN relaxed in our DFT code, in a cell that a learned potential had quenched. A defect's structure is a minimum from a search about one site. It needn't be the lowest there, nor its charge the stable one. The cell has one defect for about 100 O, and a uniform background cancels any charge. Its O are matched to the perfect film's by the least movement, which also names any vacant site, and a distance from the defect is from the nearest of that site and its H. r²SCAN and LAK are meta-GGAs, and HSE06 is a screened hybrid. A quadrupole coupling, as NMR sees it, is C_Q = eQV_zz/h, where V_zz is the largest principal value in size of the electric field gradient at the nucleus, with the atoms at rest and no spin. η is that tensor's asymmetry, from 0 to 1, and near 1 the sign of C_Q means little. Q is 2.85783 for ²H, −25.58 for ¹⁷O, 772 for ¹¹⁵In, 107 for ⁷¹Ga and 122 for ⁶⁷Zn, in mb (Pyykkö, Mol. Phys. 116, 1328, 2018), the last good to 8%. The cores are frozen, so their polarisation is left out. The atoms described are any H, any hydroxyl's O, the nearest metal to any H on metal and, where electrons are trapped, the nearby metal or pair of metals whose spheres gain most s electrons in r²SCAN. Beside an H, those must also match the metals that hold the electrons in our DFT code. If that leaves no O or no metal, the most changed one is added, which is that within 4 Å whose 1s level the defect moves most, up or down. In, Ga and Zn count as bonded to O within 2.65, 2.35 and 2.5 Å, and to H within 2.45, 2.2 and 2.25, and H to O within 1.3. Against PySCF's r²SCAN with all electrons in 11 small molecules, the gradients at In, Ga and Zn were on average 10 to 12% too small with the usual potentials, and 2 to 4% with semicore ones, which free the next s and p shells. With either they were about 4% too small at O, and 3% too large at H. In four cells of amorphous InGaZnO₄, semicore potentials raised In's by 10%, Ga's by 9% and Zn's by 4%. No value here is corrected for that. In five defects' cells with the usual potentials, a cutoff of 600 eV or four k-points moved an element's in r²SCAN by under 1% on average. No larger cell was tried, and no second code has repeated a film. Against seven measured couplings of Zn, Ga and O in crystalline oxides and hydroxides, r²SCAN's median miss was 20%, which misses our bar of 15%, LAK's 20% and HSE06's 18%. r²SCAN's were 20 to 26% too small at three Ga, 43% at the one Zn, and up to 17% too large at three O. With semicore potentials, which we tried afterwards, its median miss was 18%. We found none at In or H, or in a film. Sites with no such form, which can be most of them, give no value. Two sites that lead to one form count once, and a quantity is over those that have it in all its methods. The methods share their atoms, so they can agree on a difference that is only the sample's scatter."], "members": [{"member": "In:Ga:Zn = 1:0:0, cooled at 30 K/ps", "note": "Over 29 values, with a standard error of about 0.17. In 3, the form relaxes to another structure in HSE06. In 4, the form lies over another that a wider search found at its site. In 3, the form leaves a lasting rearrangement of the film.", "r²SCAN": 5.22, "LAK": 5.5, "HSE06": 5.2}, {"member": "In:Ga:Zn = 3:1:0, cooled at 10 K/ps", "note": "Over 33 values, with a standard error of about 0.15. In 11, the form leaves a lasting rearrangement of the film. In 3, the form lies over another that a wider search found at its site. In 1, the form relaxes to another structure in HSE06.", "r²SCAN": 5.31, "LAK": 5.58, "HSE06": 5.31}, {"member": "In:Ga:Zn = 2:1:0, cooled at 10 K/ps", "note": "Over 33 values, with a standard error of about 0.21. In 4, the form leaves a lasting rearrangement of the film. In 2, the form lies over another that a wider search found at its site.", "r²SCAN": 5.23, "LAK": 5.44, "HSE06": 5.25}, {"member": "In:Ga:Zn = 1:1:0, cooled at 10 K/ps", "note": "Over 32 values, with a standard error of about 0.20. In 3, the form lies over another that a wider search found at its site. In 9, the form leaves a lasting rearrangement of the film.", "r²SCAN": 5.51, "LAK": 5.63, "HSE06": 5.57}, {"member": "In:Ga:Zn = 1:2:0, cooled at 10 K/ps", "note": "Over 32 values, with a standard error of about 0.22. In 10, the form leaves a lasting rearrangement of the film. In 4, the form lies over another that a wider search found at its site. In 1, the form relaxes to another structure in HSE06.", "r²SCAN": 5.7, "LAK": 5.75, "HSE06": 5.78}, {"member": "In:Ga:Zn = 1:5:0, cooled at 10 K/ps", "note": "Over 32 values, with a standard error of about 0.20. In 8, the form leaves a lasting rearrangement of the film. In 2, the form lies over another that a wider search found at its site.", "r²SCAN": 5.97, "LAK": 5.98, "HSE06": 6.06}, {"member": "In:Ga:Zn = 0:1:0, cooled at 10 K/ps", "note": "Over 31 values, with a standard error of about 0.19. In 8, the form leaves a lasting rearrangement of the film. In 2, the form lies over another that a wider search found at its site.", "r²SCAN": 6.22, "LAK": 6.24, "HSE06": 6.3}], "agreement": {"margin": 0.31, "all methods": {"on_each_member's_sign": {"agree": 7, "disagree": 0}, "on_each_pair's_order": {"agree": 9, "disagree": 0, "too_close_to_tell": 12}}, "LAK against r²SCAN": {"on_each_member's_sign": {"agree": 7, "disagree": 0}, "on_each_pair's_order": {"agree": 9, "disagree": 0, "too_close_to_tell": 12}, "mean_difference": 0.137, "mean_absolute_difference_as_percent_of_the_mean_size": 2.5, "mean_absolute_difference_in_changes_between_members_as_percent_of_their_mean_size": 30.2}, "HSE06 against r²SCAN": {"on_each_member's_sign": {"agree": 7, "disagree": 0}, "on_each_pair's_order": {"agree": 12, "disagree": 0, "too_close_to_tell": 9}, "mean_difference": 0.0443, "mean_absolute_difference_as_percent_of_the_mean_size": 0.9, "mean_absolute_difference_in_changes_between_members_as_percent_of_their_mean_size": 11.3}}}, {"quantity": "the mean over a film of the size of ¹⁷O's C_Q at a hydroxyl's O at charge −1 (with two electrons trapped on metals), in MHz", "methods_and_checks": ["Plane-wave PAW DFT in VASP 6.6.1, with the potentials In_d, Ga_d_GW, Zn, O and H, at 450 eV, in a periodic amorphous cell of about 72 metal atoms, made self-consistent at the one k-point (¼, ¼, ¼). Each run begins with a rough one in PBEsol, which in a charged cell gives a BRMIX warning, as it starts from neutral atoms. Every run is a single point at a structure that r²SCAN relaxed in our DFT code, in a cell that a learned potential had quenched. A defect's structure is a minimum from a search about one site. It needn't be the lowest there, nor its charge the stable one. The cell has one defect for about 100 O, and a uniform background cancels any charge. Its O are matched to the perfect film's by the least movement, which also names any vacant site, and a distance from the defect is from the nearest of that site and its H. r²SCAN and LAK are meta-GGAs, and HSE06 is a screened hybrid. A quadrupole coupling, as NMR sees it, is C_Q = eQV_zz/h, where V_zz is the largest principal value in size of the electric field gradient at the nucleus, with the atoms at rest and no spin. η is that tensor's asymmetry, from 0 to 1, and near 1 the sign of C_Q means little. Q is 2.85783 for ²H, −25.58 for ¹⁷O, 772 for ¹¹⁵In, 107 for ⁷¹Ga and 122 for ⁶⁷Zn, in mb (Pyykkö, Mol. Phys. 116, 1328, 2018), the last good to 8%. The cores are frozen, so their polarisation is left out. The atoms described are any H, any hydroxyl's O, the nearest metal to any H on metal and, where electrons are trapped, the nearby metal or pair of metals whose spheres gain most s electrons in r²SCAN. Beside an H, those must also match the metals that hold the electrons in our DFT code. If that leaves no O or no metal, the most changed one is added, which is that within 4 Å whose 1s level the defect moves most, up or down. In, Ga and Zn count as bonded to O within 2.65, 2.35 and 2.5 Å, and to H within 2.45, 2.2 and 2.25, and H to O within 1.3. Against PySCF's r²SCAN with all electrons in 11 small molecules, the gradients at In, Ga and Zn were on average 10 to 12% too small with the usual potentials, and 2 to 4% with semicore ones, which free the next s and p shells. With either they were about 4% too small at O, and 3% too large at H. In four cells of amorphous InGaZnO₄, semicore potentials raised In's by 10%, Ga's by 9% and Zn's by 4%. No value here is corrected for that. In five defects' cells with the usual potentials, a cutoff of 600 eV or four k-points moved an element's in r²SCAN by under 1% on average. No larger cell was tried, and no second code has repeated a film. Against seven measured couplings of Zn, Ga and O in crystalline oxides and hydroxides, r²SCAN's median miss was 20%, which misses our bar of 15%, LAK's 20% and HSE06's 18%. r²SCAN's were 20 to 26% too small at three Ga, 43% at the one Zn, and up to 17% too large at three O. With semicore potentials, which we tried afterwards, its median miss was 18%. We found none at In or H, or in a film. Sites with no such form, which can be most of them, give no value. Two sites that lead to one form count once, and a quantity is over those that have it in all its methods. The methods share their atoms, so they can agree on a difference that is only the sample's scatter."], "members": [{"member": "In:Ga:Zn = 1:0:0, cooled at 30 K/ps", "note": "Over 35 values, with a standard error of about 0.20. In 28, the form is shallow in r²SCAN, and may ionise in a larger cell. In 26, the form leaves a lasting rearrangement of the film. In 35, the form is of a sort that in HSE06 is almost never as stable as charge +1, except in Ga-rich films with no In. In 4, the form relaxes to another structure in HSE06. In 11, the form lies over another that a wider search found at its site.", "r²SCAN": 5.06, "LAK": 5.36, "HSE06": 5.07}, {"member": "In:Ga:Zn = 3:1:0, cooled at 10 K/ps", "note": "Over 32 values, with a standard error of about 0.23. In 20, the form is shallow in r²SCAN, and may ionise in a larger cell. In 32, the form is of a sort that in HSE06 is almost never as stable as charge +1, except in Ga-rich films with no In. In 16, the form leaves a lasting rearrangement of the film. In 2, the form relaxes to another structure in HSE06. In 4, the form lies over another that a wider search found at its site.", "r²SCAN": 5.37, "LAK": 5.57, "HSE06": 5.41}, {"member": "In:Ga:Zn = 2:1:0, cooled at 10 K/ps", "note": "Over 33 values, with a standard error of about 0.18. In 17, the form is shallow in r²SCAN, and may ionise in a larger cell. In 15, the form leaves a lasting rearrangement of the film. In 33, the form is of a sort that in HSE06 is almost never as stable as charge +1, except in Ga-rich films with no In. In 4, the form relaxes to another structure in HSE06. In 6, the form lies over another that a wider search found at its site.", "r²SCAN": 5.35, "LAK": 5.63, "HSE06": 5.35}, {"member": "In:Ga:Zn = 1:1:0, cooled at 10 K/ps", "note": "Over 32 values, with a standard error of about 0.18. In 23, the form leaves a lasting rearrangement of the film. In 32, the form is of a sort that in HSE06 is almost never as stable as charge +1, except in Ga-rich films with no In. In 10, the form is shallow in r²SCAN, and may ionise in a larger cell. In 2, the form relaxes to another structure in HSE06. In 4, the form lies over another that a wider search found at its site.", "r²SCAN": 5.34, "LAK": 5.56, "HSE06": 5.36}, {"member": "In:Ga:Zn = 1:2:0, cooled at 10 K/ps", "note": "Over 33 values, with a standard error of about 0.20. In 21, the form leaves a lasting rearrangement of the film. In 33, the form is of a sort that in HSE06 is almost never as stable as charge +1, except in Ga-rich films with no In. In 6, the form lies over another that a wider search found at its site. In 4, the form is shallow in r²SCAN, and may ionise in a larger cell. In 1, the form relaxes to another structure in HSE06.", "r²SCAN": 5.74, "LAK": 5.83, "HSE06": 5.82}, {"member": "In:Ga:Zn = 1:5:0, cooled at 10 K/ps", "note": "Over 33 values, with a standard error of about 0.14. In 33, the form is of a sort that in HSE06 is almost never as stable as charge +1, except in Ga-rich films with no In. In 17, the form leaves a lasting rearrangement of the film. In 5, the form lies over another that a wider search found at its site. In 3, the form relaxes to another structure in HSE06. In 2, the form is shallow in r²SCAN, and may ionise in a larger cell.", "r²SCAN": 6.08, "LAK": 6.17, "HSE06": 6.15}, {"member": "In:Ga:Zn = 0:1:0, cooled at 10 K/ps", "note": "Over 34 values, with a standard error of about 0.19. In 34, the form is of a sort that in HSE06 is almost never as stable as charge +1, except in Ga-rich films with no In. In 21, the form leaves a lasting rearrangement of the film. In 8, the form lies over another that a wider search found at its site. In 1, the form is shallow in r²SCAN, and may ionise in a larger cell.", "r²SCAN": 6.31, "LAK": 6.31, "HSE06": 6.39}], "agreement": {"margin": 0.32, "all methods": {"on_each_member's_sign": {"agree": 7, "disagree": 0}, "on_each_pair's_order": {"agree": 11, "disagree": 0}}, "LAK against r²SCAN": {"on_each_member's_sign": {"agree": 7, "disagree": 0}, "on_each_pair's_order": {"agree": 11, "disagree": 0}, "mean_difference": 0.169, "mean_absolute_difference_as_percent_of_the_mean_size": 3.0, "mean_absolute_difference_in_changes_between_members_as_percent_of_their_mean_size": 25.1}, "HSE06 against r²SCAN": {"on_each_member's_sign": {"agree": 7, "disagree": 0}, "on_each_pair's_order": {"agree": 14, "disagree": 0, "too_close_to_tell": 7}, "mean_difference": 0.0429, "mean_absolute_difference_as_percent_of_the_mean_size": 0.8, "mean_absolute_difference_in_changes_between_members_as_percent_of_their_mean_size": 7.7}}}, {"quantity": "the mean over a film of the size of ¹⁷O's C_Q at the most changed O within 4 Å at charge −1, in MHz", "methods_and_checks": ["Plane-wave PAW DFT in VASP 6.6.1, with the potentials In_d, Ga_d_GW, Zn, O and H, at 450 eV, in a periodic amorphous cell of about 72 metal atoms, made self-consistent at the one k-point (¼, ¼, ¼). Each run begins with a rough one in PBEsol, which in a charged cell gives a BRMIX warning, as it starts from neutral atoms. Every run is a single point at a structure that r²SCAN relaxed in our DFT code, in a cell that a learned potential had quenched. A defect's structure is a minimum from a search about one site. It needn't be the lowest there, nor its charge the stable one. The cell has one defect for about 100 O, and a uniform background cancels any charge. Its O are matched to the perfect film's by the least movement, which also names any vacant site, and a distance from the defect is from the nearest of that site and its H. r²SCAN and LAK are meta-GGAs, and HSE06 is a screened hybrid. A quadrupole coupling, as NMR sees it, is C_Q = eQV_zz/h, where V_zz is the largest principal value in size of the electric field gradient at the nucleus, with the atoms at rest and no spin. η is that tensor's asymmetry, from 0 to 1, and near 1 the sign of C_Q means little. Q is 2.85783 for ²H, −25.58 for ¹⁷O, 772 for ¹¹⁵In, 107 for ⁷¹Ga and 122 for ⁶⁷Zn, in mb (Pyykkö, Mol. Phys. 116, 1328, 2018), the last good to 8%. The cores are frozen, so their polarisation is left out. The atoms described are any H, any hydroxyl's O, the nearest metal to any H on metal and, where electrons are trapped, the nearby metal or pair of metals whose spheres gain most s electrons in r²SCAN. Beside an H, those must also match the metals that hold the electrons in our DFT code. If that leaves no O or no metal, the most changed one is added, which is that within 4 Å whose 1s level the defect moves most, up or down. In, Ga and Zn count as bonded to O within 2.65, 2.35 and 2.5 Å, and to H within 2.45, 2.2 and 2.25, and H to O within 1.3. Against PySCF's r²SCAN with all electrons in 11 small molecules, the gradients at In, Ga and Zn were on average 10 to 12% too small with the usual potentials, and 2 to 4% with semicore ones, which free the next s and p shells. With either they were about 4% too small at O, and 3% too large at H. In four cells of amorphous InGaZnO₄, semicore potentials raised In's by 10%, Ga's by 9% and Zn's by 4%. No value here is corrected for that. In five defects' cells with the usual potentials, a cutoff of 600 eV or four k-points moved an element's in r²SCAN by under 1% on average. No larger cell was tried, and no second code has repeated a film. Against seven measured couplings of Zn, Ga and O in crystalline oxides and hydroxides, r²SCAN's median miss was 20%, which misses our bar of 15%, LAK's 20% and HSE06's 18%. r²SCAN's were 20 to 26% too small at three Ga, 43% at the one Zn, and up to 17% too large at three O. With semicore potentials, which we tried afterwards, its median miss was 18%. We found none at In or H, or in a film. Sites with no such form, which can be most of them, give no value. Two sites that lead to one form count once, and a quantity is over those that have it in all its methods. The methods share their atoms, so they can agree on a difference that is only the sample's scatter."], "members": [{"member": "In:Ga:Zn = 1:0:0, cooled at 30 K/ps", "note": "Over 28 values, with a standard error of about 0.20. In 9, the form leaves a lasting rearrangement of the film. In 28, the form is of a sort that usually isn't the lowest at this charge. In 1, the form lies over another that a wider search found at its site. In 1, the form relaxes to another structure in HSE06."}, {"member": "In:Ga:Zn = 3:1:0, cooled at 10 K/ps", "note": "Over 34 values, with a standard error of about 0.25. In 11, the form leaves a lasting rearrangement of the film. In 34, the form is of a sort that usually isn't the lowest at this charge. In 1, the form relaxes to another structure in HSE06. In 3, the form lies over another that a wider search found at its site. In 1, the form is shallow in r²SCAN, and may ionise in a larger cell.", "r²SCAN": 3.83, "LAK": 3.57, "HSE06": 4.02}, {"member": "In:Ga:Zn = 2:1:0, cooled at 10 K/ps", "note": "Over 32 values, with a standard error of about 0.25. In 32, the form is of a sort that usually isn't the lowest at this charge. In 13, the form leaves a lasting rearrangement of the film. In 2, the form relaxes to another structure in HSE06.", "r²SCAN": 3.93, "LAK": 3.68, "HSE06": 4.11}, {"member": "In:Ga:Zn = 1:1:0, cooled at 10 K/ps", "note": "Over 32 values, with a standard error of about 0.20. In 32, the form is of a sort that usually isn't the lowest at this charge. In 10, the form leaves a lasting rearrangement of the film.", "r²SCAN": 4.12, "LAK": 3.88, "HSE06": 4.28}, {"member": "In:Ga:Zn = 1:2:0, cooled at 10 K/ps", "note": "Over 32 values, with a standard error of about 0.25. In 32, the form is of a sort that usually isn't the lowest at this charge. In 9, the form leaves a lasting rearrangement of the film. In 1, the form lies over another that a wider search found at its site.", "r²SCAN": 4.34, "LAK": 4.1, "HSE06": 4.49}, {"member": "In:Ga:Zn = 1:5:0, cooled at 10 K/ps", "note": "Over 32 values, with a standard error of about 0.21. In 32, the form is of a sort that usually isn't the lowest at this charge. In 7, the form leaves a lasting rearrangement of the film. In 1, the form lies over another that a wider search found at its site.", "r²SCAN": 5.04, "LAK": 4.75, "HSE06": 5.21}, {"member": "In:Ga:Zn = 0:1:0, cooled at 10 K/ps", "note": "Over 33 values, with a standard error of about 0.18. In 33, the form is of a sort that usually isn't the lowest at this charge. In 1, the form relaxes to another structure in HSE06. In 9, the form leaves a lasting rearrangement of the film. In 1, the form lies over another that a wider search found at its site.", "r²SCAN": 4.69, "LAK": 4.41, "HSE06": 4.85}]}, {"quantity": "the mean over a film of the size of ⁷¹Ga's C_Q at a metal with a share of the trapped electrons at charge −1 (with two electrons trapped on metals), in MHz", "methods_and_checks": ["Plane-wave PAW DFT in VASP 6.6.1, with the potentials In_d, Ga_d_GW, Zn, O and H, at 450 eV, in a periodic amorphous cell of about 72 metal atoms, made self-consistent at the one k-point (¼, ¼, ¼). Each run begins with a rough one in PBEsol, which in a charged cell gives a BRMIX warning, as it starts from neutral atoms. Every run is a single point at a structure that r²SCAN relaxed in our DFT code, in a cell that a learned potential had quenched. A defect's structure is a minimum from a search about one site. It needn't be the lowest there, nor its charge the stable one. The cell has one defect for about 100 O, and a uniform background cancels any charge. Its O are matched to the perfect film's by the least movement, which also names any vacant site, and a distance from the defect is from the nearest of that site and its H. r²SCAN and LAK are meta-GGAs, and HSE06 is a screened hybrid. A quadrupole coupling, as NMR sees it, is C_Q = eQV_zz/h, where V_zz is the largest principal value in size of the electric field gradient at the nucleus, with the atoms at rest and no spin. η is that tensor's asymmetry, from 0 to 1, and near 1 the sign of C_Q means little. Q is 2.85783 for ²H, −25.58 for ¹⁷O, 772 for ¹¹⁵In, 107 for ⁷¹Ga and 122 for ⁶⁷Zn, in mb (Pyykkö, Mol. Phys. 116, 1328, 2018), the last good to 8%. The cores are frozen, so their polarisation is left out. The atoms described are any H, any hydroxyl's O, the nearest metal to any H on metal and, where electrons are trapped, the nearby metal or pair of metals whose spheres gain most s electrons in r²SCAN. Beside an H, those must also match the metals that hold the electrons in our DFT code. If that leaves no O or no metal, the most changed one is added, which is that within 4 Å whose 1s level the defect moves most, up or down. In, Ga and Zn count as bonded to O within 2.65, 2.35 and 2.5 Å, and to H within 2.45, 2.2 and 2.25, and H to O within 1.3. Against PySCF's r²SCAN with all electrons in 11 small molecules, the gradients at In, Ga and Zn were on average 10 to 12% too small with the usual potentials, and 2 to 4% with semicore ones, which free the next s and p shells. With either they were about 4% too small at O, and 3% too large at H. In four cells of amorphous InGaZnO₄, semicore potentials raised In's by 10%, Ga's by 9% and Zn's by 4%. No value here is corrected for that. In five defects' cells with the usual potentials, a cutoff of 600 eV or four k-points moved an element's in r²SCAN by under 1% on average. No larger cell was tried, and no second code has repeated a film. Against seven measured couplings of Zn, Ga and O in crystalline oxides and hydroxides, r²SCAN's median miss was 20%, which misses our bar of 15%, LAK's 20% and HSE06's 18%. r²SCAN's were 20 to 26% too small at three Ga, 43% at the one Zn, and up to 17% too large at three O. With semicore potentials, which we tried afterwards, its median miss was 18%. We found none at In or H, or in a film. Sites with no such form, which can be most of them, give no value. Two sites that lead to one form count once, and a quantity is over those that have it in all its methods. The methods share their atoms, so they can agree on a difference that is only the sample's scatter."], "members": [{"member": "In:Ga:Zn = 3:1:0, cooled at 10 K/ps", "note": "Over 8 values, with a standard error of about 1.1. In 8, the form is of a sort that in HSE06 is almost never as stable as charge +1, except in Ga-rich films with no In. In 3, the form leaves a lasting rearrangement of the film. In 4, the form is shallow in r²SCAN, and may ionise in a larger cell. In 2, the form lies over another that a wider search found at its site. In 1, the form relaxes to another structure in HSE06.", "r²SCAN": 16.4}, {"member": "In:Ga:Zn = 2:1:0, cooled at 10 K/ps", "note": "Over 10 values, with a standard error of about 2.8. In 6, the form is shallow in r²SCAN, and may ionise in a larger cell. In 6, the form leaves a lasting rearrangement of the film. In 10, the form is of a sort that in HSE06 is almost never as stable as charge +1, except in Ga-rich films with no In. In 3, the form lies over another that a wider search found at its site. In 1, the form relaxes to another structure in HSE06.", "r²SCAN": 17.4, "LAK": 18.4, "HSE06": 18.3}, {"member": "In:Ga:Zn = 1:1:0, cooled at 10 K/ps", "note": "Over 11 values, with a standard error of about 2.0. In 9, the form leaves a lasting rearrangement of the film. In 11, the form is of a sort that in HSE06 is almost never as stable as charge +1, except in Ga-rich films with no In. In 4, the form is shallow in r²SCAN, and may ionise in a larger cell. In 1, the form lies over another that a wider search found at its site.", "r²SCAN": 18.2, "LAK": 19.6, "HSE06": 19.2}, {"member": "In:Ga:Zn = 1:2:0, cooled at 10 K/ps", "note": "Over 19 values, with a standard error of about 1.9. In 14, the form leaves a lasting rearrangement of the film. In 19, the form is of a sort that in HSE06 is almost never as stable as charge +1, except in Ga-rich films with no In. In 4, the form lies over another that a wider search found at its site. In 1, the form relaxes to another structure in HSE06.", "r²SCAN": 22.7, "LAK": 23.9, "HSE06": 23.6}, {"member": "In:Ga:Zn = 1:5:0, cooled at 10 K/ps", "note": "Over 35 values, with a standard error of about 1.1. In 35, the form is of a sort that in HSE06 is almost never as stable as charge +1, except in Ga-rich films with no In. In 20, the form leaves a lasting rearrangement of the film. In 4, the form lies over another that a wider search found at its site. In 5, the form relaxes to another structure in HSE06. In 1, the form is shallow in r²SCAN, and may ionise in a larger cell.", "r²SCAN": 23.8, "LAK": 25.0, "HSE06": 24.9}, {"member": "In:Ga:Zn = 0:1:0, cooled at 10 K/ps", "note": "Over 60 values, with a standard error of about 0.8. In 60, the form is of a sort that in HSE06 is almost never as stable as charge +1, except in Ga-rich films with no In. In 39, the form leaves a lasting rearrangement of the film. In 11, the form lies over another that a wider search found at its site. In 1, the form is shallow in r²SCAN, and may ionise in a larger cell.", "r²SCAN": 25.4, "LAK": 26.7, "HSE06": 26.5}]}, {"quantity": "the mean over a film of the size of ⁷¹Ga's C_Q at the most changed metal within 4 Å at charge +1, in MHz", "methods_and_checks": ["Plane-wave PAW DFT in VASP 6.6.1, with the potentials In_d, Ga_d_GW, Zn, O and H, at 450 eV, in a periodic amorphous cell of about 72 metal atoms, made self-consistent at the one k-point (¼, ¼, ¼). Each run begins with a rough one in PBEsol, which in a charged cell gives a BRMIX warning, as it starts from neutral atoms. Every run is a single point at a structure that r²SCAN relaxed in our DFT code, in a cell that a learned potential had quenched. A defect's structure is a minimum from a search about one site. It needn't be the lowest there, nor its charge the stable one. The cell has one defect for about 100 O, and a uniform background cancels any charge. Its O are matched to the perfect film's by the least movement, which also names any vacant site, and a distance from the defect is from the nearest of that site and its H. r²SCAN and LAK are meta-GGAs, and HSE06 is a screened hybrid. A quadrupole coupling, as NMR sees it, is C_Q = eQV_zz/h, where V_zz is the largest principal value in size of the electric field gradient at the nucleus, with the atoms at rest and no spin. η is that tensor's asymmetry, from 0 to 1, and near 1 the sign of C_Q means little. Q is 2.85783 for ²H, −25.58 for ¹⁷O, 772 for ¹¹⁵In, 107 for ⁷¹Ga and 122 for ⁶⁷Zn, in mb (Pyykkö, Mol. Phys. 116, 1328, 2018), the last good to 8%. The cores are frozen, so their polarisation is left out. The atoms described are any H, any hydroxyl's O, the nearest metal to any H on metal and, where electrons are trapped, the nearby metal or pair of metals whose spheres gain most s electrons in r²SCAN. Beside an H, those must also match the metals that hold the electrons in our DFT code. If that leaves no O or no metal, the most changed one is added, which is that within 4 Å whose 1s level the defect moves most, up or down. In, Ga and Zn count as bonded to O within 2.65, 2.35 and 2.5 Å, and to H within 2.45, 2.2 and 2.25, and H to O within 1.3. Against PySCF's r²SCAN with all electrons in 11 small molecules, the gradients at In, Ga and Zn were on average 10 to 12% too small with the usual potentials, and 2 to 4% with semicore ones, which free the next s and p shells. With either they were about 4% too small at O, and 3% too large at H. In four cells of amorphous InGaZnO₄, semicore potentials raised In's by 10%, Ga's by 9% and Zn's by 4%. No value here is corrected for that. In five defects' cells with the usual potentials, a cutoff of 600 eV or four k-points moved an element's in r²SCAN by under 1% on average. No larger cell was tried, and no second code has repeated a film. Against seven measured couplings of Zn, Ga and O in crystalline oxides and hydroxides, r²SCAN's median miss was 20%, which misses our bar of 15%, LAK's 20% and HSE06's 18%. r²SCAN's were 20 to 26% too small at three Ga, 43% at the one Zn, and up to 17% too large at three O. With semicore potentials, which we tried afterwards, its median miss was 18%. We found none at In or H, or in a film. Sites with no such form, which can be most of them, give no value. Two sites that lead to one form count once, and a quantity is over those that have it in all its methods. The methods share their atoms, so they can agree on a difference that is only the sample's scatter."], "members": [{"member": "In:Ga:Zn = 3:1:0, cooled at 10 K/ps", "note": "Over 8 values, with a standard error of about 1.6. In 2, the form leaves a lasting rearrangement of the film. In 1, the form relaxes to another structure in HSE06.", "r²SCAN": 18.5, "LAK": 18.7, "HSE06": 19.2}, {"member": "In:Ga:Zn = 2:1:0, cooled at 10 K/ps", "note": "Over 14 values, with a standard error of about 1.1. In 1, the form lies over another that a wider search found at its site. In 1, the form leaves a lasting rearrangement of the film.", "r²SCAN": 21.1, "LAK": 21.3, "HSE06": 21.8}, {"member": "In:Ga:Zn = 1:1:0, cooled at 10 K/ps", "note": "Over 13 values, with a standard error of about 1.8. In 2, the form leaves a lasting rearrangement of the film. In 1, the form lies over another that a wider search found at its site.", "r²SCAN": 17.2, "LAK": 17.3, "HSE06": 17.9}, {"member": "In:Ga:Zn = 1:2:0, cooled at 10 K/ps", "note": "Over 21 values, with a standard error of about 1.6. In 5, the form leaves a lasting rearrangement of the film. In 2, the form lies over another that a wider search found at its site.", "r²SCAN": 19.6, "LAK": 19.8, "HSE06": 20.3}, {"member": "In:Ga:Zn = 1:5:0, cooled at 10 K/ps", "note": "Over 24 values, with a standard error of about 1.4. In 5, the form leaves a lasting rearrangement of the film. In 2, the form lies over another that a wider search found at its site.", "r²SCAN": 18.9, "LAK": 19.1, "HSE06": 19.7}, {"member": "In:Ga:Zn = 0:1:0, cooled at 10 K/ps", "note": "Over 31 values, with a standard error of about 1.3. In 8, the form leaves a lasting rearrangement of the film. In 2, the form lies over another that a wider search found at its site.", "r²SCAN": 17.6, "LAK": 17.8, "HSE06": 18.3}], "agreement": {"margin": 2.5, "all methods": {"on_each_member's_sign": {"agree": 6, "disagree": 0}, "on_each_pair's_order": {"agree": 3, "disagree": 0, "too_close_to_tell": 12}}, "LAK against r²SCAN": {"on_each_member's_sign": {"agree": 6, "disagree": 0}, "on_each_pair's_order": {"agree": 3, "disagree": 0, "too_close_to_tell": 12}, "mean_difference": 0.183, "mean_absolute_difference_as_percent_of_the_mean_size": 1.0, "mean_absolute_difference_in_changes_between_members_as_percent_of_their_mean_size": null}, "HSE06 against r²SCAN": {"on_each_member's_sign": {"agree": 6, "disagree": 0}, "on_each_pair's_order": {"agree": 3, "disagree": 0, "too_close_to_tell": 12}, "mean_difference": 0.717, "mean_absolute_difference_as_percent_of_the_mean_size": 3.8, "mean_absolute_difference_in_changes_between_members_as_percent_of_their_mean_size": null}}}, {"quantity": "the mean over a film of the size of ⁷¹Ga's C_Q at the nearest metal to an H on metal at charge −1, in MHz", "methods_and_checks": ["Plane-wave PAW DFT in VASP 6.6.1, with the potentials In_d, Ga_d_GW, Zn, O and H, at 450 eV, in a periodic amorphous cell of about 72 metal atoms, made self-consistent at the one k-point (¼, ¼, ¼). Each run begins with a rough one in PBEsol, which in a charged cell gives a BRMIX warning, as it starts from neutral atoms. Every run is a single point at a structure that r²SCAN relaxed in our DFT code, in a cell that a learned potential had quenched. A defect's structure is a minimum from a search about one site. It needn't be the lowest there, nor its charge the stable one. The cell has one defect for about 100 O, and a uniform background cancels any charge. Its O are matched to the perfect film's by the least movement, which also names any vacant site, and a distance from the defect is from the nearest of that site and its H. r²SCAN and LAK are meta-GGAs, and HSE06 is a screened hybrid. A quadrupole coupling, as NMR sees it, is C_Q = eQV_zz/h, where V_zz is the largest principal value in size of the electric field gradient at the nucleus, with the atoms at rest and no spin. η is that tensor's asymmetry, from 0 to 1, and near 1 the sign of C_Q means little. Q is 2.85783 for ²H, −25.58 for ¹⁷O, 772 for ¹¹⁵In, 107 for ⁷¹Ga and 122 for ⁶⁷Zn, in mb (Pyykkö, Mol. Phys. 116, 1328, 2018), the last good to 8%. The cores are frozen, so their polarisation is left out. The atoms described are any H, any hydroxyl's O, the nearest metal to any H on metal and, where electrons are trapped, the nearby metal or pair of metals whose spheres gain most s electrons in r²SCAN. Beside an H, those must also match the metals that hold the electrons in our DFT code. If that leaves no O or no metal, the most changed one is added, which is that within 4 Å whose 1s level the defect moves most, up or down. In, Ga and Zn count as bonded to O within 2.65, 2.35 and 2.5 Å, and to H within 2.45, 2.2 and 2.25, and H to O within 1.3. Against PySCF's r²SCAN with all electrons in 11 small molecules, the gradients at In, Ga and Zn were on average 10 to 12% too small with the usual potentials, and 2 to 4% with semicore ones, which free the next s and p shells. With either they were about 4% too small at O, and 3% too large at H. In four cells of amorphous InGaZnO₄, semicore potentials raised In's by 10%, Ga's by 9% and Zn's by 4%. No value here is corrected for that. In five defects' cells with the usual potentials, a cutoff of 600 eV or four k-points moved an element's in r²SCAN by under 1% on average. No larger cell was tried, and no second code has repeated a film. Against seven measured couplings of Zn, Ga and O in crystalline oxides and hydroxides, r²SCAN's median miss was 20%, which misses our bar of 15%, LAK's 20% and HSE06's 18%. r²SCAN's were 20 to 26% too small at three Ga, 43% at the one Zn, and up to 17% too large at three O. With semicore potentials, which we tried afterwards, its median miss was 18%. We found none at In or H, or in a film. Sites with no such form, which can be most of them, give no value. Two sites that lead to one form count once, and a quantity is over those that have it in all its methods. The methods share their atoms, so they can agree on a difference that is only the sample's scatter."], "members": [{"member": "In:Ga:Zn = 3:1:0, cooled at 10 K/ps", "note": "Over 8 values, with a standard error of about 2.3. In 4, the form leaves a lasting rearrangement of the film. In 8, the form is of a sort that usually isn't the lowest at this charge. In 2, the form lies over another that a wider search found at its site."}, {"member": "In:Ga:Zn = 2:1:0, cooled at 10 K/ps", "note": "Over 11 values, with a standard error of about 2.4. In 11, the form is of a sort that usually isn't the lowest at this charge. In 3, the form leaves a lasting rearrangement of the film. In 2, the form relaxes to another structure in HSE06."}, {"member": "In:Ga:Zn = 1:1:0, cooled at 10 K/ps", "note": "Over 20 values, with a standard error of about 1.5. In 20, the form is of a sort that usually isn't the lowest at this charge. In 6, the form leaves a lasting rearrangement of the film.", "r²SCAN": 19.2, "LAK": 19.2, "HSE06": 19.7}, {"member": "In:Ga:Zn = 1:2:0, cooled at 10 K/ps", "note": "Over 22 values, with a standard error of about 1.7. In 22, the form is of a sort that usually isn't the lowest at this charge. In 6, the form leaves a lasting rearrangement of the film. In 1, the form lies over another that a wider search found at its site.", "HSE06": 21.1}, {"member": "In:Ga:Zn = 1:5:0, cooled at 10 K/ps", "note": "Over 29 values, with a standard error of about 1.8. In 29, the form is of a sort that usually isn't the lowest at this charge. In 5, the form leaves a lasting rearrangement of the film. In 1, the form lies over another that a wider search found at its site.", "r²SCAN": 22.8, "LAK": 22.9, "HSE06": 23.4}, {"member": "In:Ga:Zn = 0:1:0, cooled at 10 K/ps", "note": "Over 33 values, with a standard error of about 1.7. In 33, the form is of a sort that usually isn't the lowest at this charge. In 1, the form relaxes to another structure in HSE06. In 9, the form leaves a lasting rearrangement of the film. In 1, the form lies over another that a wider search found at its site.", "r²SCAN": 24.6, "LAK": 24.6, "HSE06": 25.2}]}]}